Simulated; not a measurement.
{"material": "amorphous Zn₇₂Ge₂₈ oxide", "nominal_atomic_percent": {"Ge": 12.28, "O": 56.14, "Zn": 31.58}, "how_its_cells_were_made": "The learned potential PET-MAD-S 1.6 cooled 6 melts of about 98 atoms (starting temperature 3000 to 3500 K) at 66 to 78 K/ps, with its pressure corrected to DFT's, to 45% of their starting temperature, and then to 300 K in a few ps. VASP, in r²SCAN+rVV10 without spin, then relaxed each glass's atoms and volume at 0 K. Springs kept the hot anions from pairing. So fast a quench leaves more disorder than a real glass has, and the composition may really crystallise or unmix.", "cells": 6, "density": {"method": "The volume that VASP's r²SCAN+rVV10 gave after the learned potential's quench.", "known_error": "It was 4% from the measured density (root mean square) in 45 oxide glasses and dense films.", "g_per_cm3": 5.12}, "thermal_conductivity": {"method": "Calculated by the harmonic theory of Allen and Feldman, in r²SCAN+rVV10 without spin, by our plane-wave PAW DFT code. That relaxed each cell's atoms again at its volume, to 0.003 eV/Å, and found its force constants by perturbation theory, at 500 eV and Γ. They were interpolated to 4×4×4 wavevectors, with the long-ranged forces of the Born charges. A mode's diffusivity sums its couplings to the others by the heat flux, and we gave that sum's delta function a Gaussian's standard deviation of 0.97 to 1 meV, which is four spacings of the lower half of the modes. The modes have Bose–Einstein statistics, and the structure is frozen at every temperature. Anharmonicity, the long free paths of sound waves, any electrons' heat and a film's interfaces are left out.", "known_error": "It usually reads low, and it failed its check on films. For about 55 bulk oxide glasses at room temperature, it gave a median 0.8 of the measured value, and 0.65 to 1.1 for eight in ten. About a quarter of those were measured as diffusivities, which we multiplied by our own heat capacities. For 19 oxide and nitride films the median was 0.8 too, but that range was 0.5 to 1.6, and it predicted the changes between one laboratory's films no better than assuming none. In–Zn and In–Ga–Zn oxides read 0.45 to 0.75, and no oxide of Hf or Zr could be checked. Other temperatures are nearly unchecked, and the cold values can be much lower still, as Si₃N₄'s was at 100 K.", "numerical_tests": "In tests on three to fourteen oxide cells each, other k-points, a higher cutoff or HSE06 moved the value at 300 K by under 2%. Twice the atoms moved Al₂O₃'s by 2%, and SiO₂'s by −1 ± 8%. VASP's force constants, with our own sum, agreed within 3% in two cells.", "at_300_k_w_per_m_k": 0.695, "its_standard_error_over_the_cells": 0.009, "by_cell_at_300_k_w_per_m_k": {"1": 0.679, "2": 0.688, "3": 0.673, "4": 0.73, "5": 0.71, "6": 0.692}, "thermal_diffusivity_at_300_k_mm2_per_s": 0.273, "by_temperature_w_per_m_k": {"100 K": 0.437, "150 K": 0.548, "200 K": 0.617, "250 K": 0.663, "300 K": 0.695, "400 K": 0.734, "500 K": 0.756, "600 K": 0.768}}, "minimum_thermal_conductivity": {"method": "Cahill and Pohl's formula, for comparison, with the speeds of sound from Voigt's averages of VASP's r²SCAN+rVV10 elastic constants. For those a learned potential proposed how the ions follow a strain.", "known_error": "For about 75 oxides and nitrides, the value at 300 K was a median 1.0 times the measured one, and 0.7 to 1.6 for eight in ten. Such cells' Young's moduli average about a fifth under the measured ones, so the speeds are probably a tenth low.", "longitudinal_and_transverse_speeds_km_per_s": [4.92, 2.42], "at_300_k_w_per_m_k": 0.91, "at_high_temperature_w_per_m_k": 1.0}, "thermodynamics": {"method": "Our harmonic sums over the same r²SCAN+rVV10 modes of our DFT code, at constant volume.", "known_error": "They weren't checked against measurements. They leave out anharmonicity, expansion, the glass transition and the configurational entropy.", "heat_capacity_j_per_g_k": {"100 K": 0.236, "150 K": 0.332, "200 K": 0.404, "250 K": 0.458, "300 K": 0.498, "400 K": 0.55, "500 K": 0.58, "600 K": 0.598}, "vibrational_entropy_at_300_k_j_per_k_and_mole_of_atoms": 22.2, "zero_point_energy_mev_per_atom": 65.0}, "vibrations": {"method": "Our sums over the same harmonic r²SCAN+rVV10 modes and Allen–Feldman diffusivities of our DFT code, with the cells pooled. A participation ratio is 1 where all atoms share a mode's energy equally.", "known_error": "They weren't checked against measurements. In four cells of various glasses, VASP's wavenumbers agreed within about 5 cm⁻¹ (root mean square). So small a cell describes the lowest band poorly, and overstates a localised mode's participation ratio.", "columns": ["per cent of the modes", "their mean diffusivity in mm²/s", "per cent of the conductivity at 300 K", "their mean participation ratio at Γ", "per cent of the infrared intensity at Γ, by the Born charges of every cell"], "by_wavenumber_per_cm": {"0 to 100": [12.4, 0.497, 29.1, 0.32, 1.3], "100 to 200": [23.0, 0.343, 36.1, 0.38, 6.4], "200 to 300": [15.7, 0.234, 15.7, 0.4, 9.0], "300 to 400": [11.1, 0.147, 6.2, 0.26, 14.8], "400 to 500": [10.4, 0.17, 5.8, 0.19, 23.3], "500 to 600": [10.0, 0.149, 4.2, 0.16, 13.7], "600 to 700": [5.7, 0.089, 1.1, 0.08, 9.4], "700 to 800": [7.5, 0.101, 1.3, 0.09, 15.6], "800 to 900": [3.8, 0.073, 0.4, 0.06, 5.7], "900 to 1000": [0.3, 0.024, 0.0, 0.03, 0.7], "1000 to 1100": [0.1, 0.009, 0.0, 0.02, 0.1]}}, "dielectric_response": {"method": "Perturbation theory in r²SCAN+rVV10 by our DFT code, on a shifted 2×2×2 mesh, with the ions' part from the harmonic modes at Γ. One soft mode can dominate that part in a cell, so these are medians over every cell.", "known_error": "These weren't themselves checked against measurements. In 356 oxide cells both constants were a median 2% above those of a method in VASP, whose static constant erred by about 25% against measured oxides. That one was 1.6 to 1.8 times too high for five of nine films with much La or Zr, and only 0.4 to 0.6 of the four highest measured constants, those of Nb₂O₅, SrTa₂O₆, LaLuO₃ and a bismuth borate.", "electronic_dielectric_constant": 3.69, "static_dielectric_constant": 11.0, "mean_born_charges_e": {"Ge": 3.28, "O": -1.91, "Zn": 2.12}}, "run_times": ["r²SCAN+rVV10 relaxation, perturbation theory with a field and Allen–Feldman sums in our DFT code, 6 runs (98 atoms): 532 to 647 s each on 16 vCPUs (AMD EPYC)."]}